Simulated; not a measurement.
{"formula": "Cs2Sn(NH2)6", "space_group": "P-3", "property": "self-trapping of a carrier as a small polaron", "of": {"carrier": "electron"}, "method": {"name": "r²SCAN+rVV10 supercell at one k-point, searched from several distortions in PBEsol, with the carrier's self-interaction avoided by taking its energy from an orbital of the distorted, neutral cell and its forces from a run with a twentieth of it, and corrected for the cell's size", "program": "VASP 6.6.1, with our DFT code for the permittivities, and pydefect 0.10.1 for the correction", "known_error": "In 34 cases in oxides and halides, of which only three were free holes, it agreed with measurement on whether a carrier traps itself."}, "notes": ["A starting distortion around a single atom was calculated for Sn and H, and for no other element.", "The values leave out spin–orbit coupling.", "The remaining notes are on the crystal's structure and ground state.", "The gap in r²SCAN+rVV10 is typically 20 to 30% too narrow, by our tests."], "values": {"trapping_energy_eV": 0.0}, "structure": {"cell": {"a": 6.869, "c": 5.554}, "sites": [["Cs", "2d", "1/3", "2/3", 0.2402], ["Sn", "1a", 0, 0, 0], ["N", "6g", 0.1071, 0.3028, 0.7824], ["H", "6g", 0.0682, 0.2584, 0.6064], ["H", "6g", 0.1269, 0.7226, 0.7853]], "relaxed_in": "r²SCAN+rVV10", "starting_structure": "a calculated one from the Materials Project"}, "ground_state": {"method": "r²SCAN+rVV10", "program": "our DFT code", "energy_above_hull_meV_per_atom": 0, "magnetic_order": "none"}, "notes_on_the_results": {"notes": ["The supercell has 126 atoms, and its images lie 11.9 Å apart. In that cell, at one mean-value k-point, away from Γ, VASP relaxed three starting distortions with PBEsol, and then with r²SCAN+rVV10 the lowest that stayed localised and the likeliest that didn't. In r²SCAN+rVV10, at that k-point, the undistorted cell's lowest empty orbital is 51% on N, 23% on Sn, 15% on H and 11% on Cs, counting only what lies within spheres about the atoms, which would miss much of it if it is s-like. The electron's level is the energy of the lowest empty orbital of the distorted, neutral cell.", "A localised electron is only metastable, and costs 0.32 eV more than a free one at the conduction-band bottom. So the trapping energy is given as 0. Its level lies 1.04 eV below that edge, and the distortion costs 1.36 eV.", "39% of its orbital is on one Sn, with 51% in all on six N nearby. The Sn's 6 bonds to N, of 2.19 Å, lengthen by 0.20 Å.", "These energies already include pydefect's correction for the cell's small size, mostly for the ions' polarisation beyond it. It lowers the electron's energy by 0.27 eV and deepens its level by 0.56 eV, but those parts depend on the supercell, and only the totals belong to the crystal. The correction uses a high-frequency permittivity of 2.9 to 3.1 by axis, and a static permittivity of 5.7 to 6.5 by axis."]}, "run_times": {"this_property": ["Our DFT code, r²SCAN single point (21 atoms, 4×4×4 k-mesh): 10 s on 4 vCPUs (AMD EPYC).", "Our DFT code, r²SCAN single point (21 atoms, 180 k-points): 7 s on 16 vCPUs (AMD EPYC).", "Our DFT code, r²SCAN single point with band energies (21 atoms, 4×4×4 k-mesh, bands at 62 k-points): 8 s on 16 vCPUs (AMD EPYC).", "Our DFT code, r²SCAN single point with band energies (21 atoms, 4×4×4 k-mesh, bands at 3 k-points): 8 s on 4 vCPUs (AMD EPYC).", "Our DFT code, r²SCAN DFPT Γ-point phonons, permittivity and Born charges with their ground state (21 atoms, 4×4×4 k-mesh, further k-points of its own for the field's response): 22 s on 16 vCPUs (AMD EPYC).", "pydefect, finite-size charge corrections, 2 runs: 2 to 4 s each on 4 vCPUs (AMD EPYC)."]}}